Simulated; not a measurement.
{"formula": "(C12H10O4N2)Cl2", "space_group": "C2", "property": "spin–orbit splittings at the band edges", "method": {"name": "r²SCAN with spin–orbit coupling", "program": "dft", "known_error": "In our tests on 11 semiconductors with no atom heavier than tellurium, r²SCAN's split-off energies were typically 5% under the measured ones (in Carrier and Wei, arXiv:cond-mat/0403409), while its gaps are usually too narrow, and its spin splittings have had only one test against measurement (Sakano et al., arXiv:1205.3005)."}, "notes": ["The bands, and so the gap, were made self-consistent with spin–orbit coupling, with no atom moved.", "Coordinates of k are in the reciprocal axes of the conventional cell.", "The remaining notes are on the crystal's structure and ground state.", "In a crystal of molecules, the gap in r²SCAN+rVV10 was typically 35 to 45% narrower than by G₀W₀ in our tests."], "values": {"r²SCAN_gap_without_the_coupling_eV": 2.82, "r²SCAN_gap_with_the_coupling_eV": 2.8, "valence_top_at": "near k = (0.02, 0.23, −0.5)", "conduction_bottom_at": "zone-boundary point k = (0.5, 0.5, −0.5)", "valence_spin_splitting_meV": 19, "conduction_spin_splitting_meV": 0, "conduction_spin_splitting_coefficient_α_eV_Å": "under 0.05"}, "structure": {"cell": {"a": 12.759, "b": 5.944, "c": 8.494, "beta": 99.13}, "sites": [["C", "4c", 0.0213, 0, 0.3049], ["C", "4c", 0.033, 0.1483, 0.4351], ["C", "4c", 0.057, 0.8134, 0.7096], ["C", "4c", 0.0808, 0.0361, 0.1849], ["C", "4c", 0.1036, 0.3276, 0.4369], ["C", "4c", 0.1572, 0.3612, 0.3101], ["H", "4c", 0.0786, 0.9258, 0.0833], ["H", "4c", 0.1075, 0.5594, 0.8406], ["H", "4c", 0.1155, 0.4454, 0.535], ["H", "4c", 0.1807, 0.243, 0.0882], ["H", "4c", 0.2093, 0.5027, 0.3001], ["O", "4c", 0.0549, 0.6871, 0.8372], ["O", "4c", 0.1162, 0.784, 0.6124], ["N", "4c", 0.1444, 0.2154, 0.1889], ["Cl", "4c", 0.1961, 0.2836, 0.8558]], "relaxed_in": "r²SCAN+rVV10", "starting_structure": "a measured one from the Crystallography Open Database"}, "ground_state": {"method": "r²SCAN+rVV10", "program": "dft", "energy_above_hull_meV_per_atom": 206, "magnetic_order": "none"}, "notes_on_the_results": {"notes": ["Without the coupling, neither edge is a threefold level that lies clear of the other bands, so no split-off energy is given.", "Spins at the valence edge: the band's two branches lie 19 meV apart, with their spins roughly along [0 1 0]. The edge is a valley away from the k-points at which time reversal makes them meet, so it has no linear coefficient. Of such points the band comes nearest to the edge at Γ, 8.8 meV lower, near which its branches part by 2αk, with α of 0.05 eV Å along [1 0 −3], under 0.05 along [0 1 0], and next to nothing at right angles to both.", "Spins at the conduction edge: the band's two branches lie within 1 meV of each other. Near the zone-boundary point k = (0.5, 0.5, −0.5) they have no splitting that is linear in k, or one with a coefficient under 0.05 eV Å."]}, "run_times": {"this_property": ["r²SCAN single point (30 atoms, 30 k-points): 14 s on 4 vCPUs (AMD EPYC).", "r²SCAN single point (30 atoms, 162 k-points): 15 s on 16 vCPUs (AMD EPYC).", "r²SCAN single point with band energies, 3 runs (30 atoms, 30 k-points): from 9 s (bands at 15 k-points) to 17 s (bands at 78 k-points) on 16 vCPUs (AMD EPYC), summing to 38 s.", "r²SCAN+SOC single point with band energies (30 atoms, 30 k-points, with a search for the band edges over many further k-points): 54 s on 16 vCPUs (AMD EPYC).", "Together these used 29 vCPU-minutes."]}}